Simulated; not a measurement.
{"formula": "MgMn2SnO6", "space_group": "R3", "property": "lattice thermal conductivity", "of": {"temperature_K": 300}, "method": {"name": "the phonons' Boltzmann equation with three-phonon, four-phonon and isotope scattering but none by spins, and wave-like tunnelling between branches, on forces from r²SCAN+U", "program": "The DFT code, phono3py 4.13 and FourPhonon 1.3, with our own scripts for the force constants", "known_error": "In our test of r²SCAN near 300 K on 44 crystals that are bonded in three dimensions, it lay typically 13% above single crystals' measured values and 50% above polycrystals', and one in ten was off by a factor of 2. None of those was a metal or a magnet, or held hydrogen."}, "notes": ["The crystal is taken as perfectly ordered, and any mixing of its elements on one kind of site, as in a solid solution, would usually lower the conductivity, and greatly if their masses differ widely.", "The conductivity is a mean over directions, for the perfect lattice as it is at 0 K, whether or not that survives to this temperature.", "The force constants were fitted to the forces in 142 randomly displaced supercells, with Born charges found by perturbation theory with PBEsol+U, on the crystal as relaxed in that, with a U of 3.9 eV on Mn.", "The forces are those of the ferromagnetic state that was calculated, at 0 K. Heat that the spins carry is left out, and so is their scattering of phonons. That scattering would lower the lattice's part, above all where the spins are disordered. In our test at 300 K, MnF₂, MnO and MnTe, and NiO and Fe₂O₃ with a U, came out at 0.7 to 1.4 times their measured conductivities, but Cr₂O₃ at 3.4 times.", "The strongest bonds set the cubic forces' share, which says little of a loosely held atom.", "The carriers' medians are weighted by the heat that each mode carries, and that of the free path needn't be the product of the other two. These medians follow whichever modes still carry the heat, so more scattering can raise them.", "Branches are counted from the lowest at each wavevector.", "The phonons' mesh has 1,089 wavevectors, and a listed mode's share of the heat is that of all its equivalent wavevectors together. The modes nearest Γ also stand for the longer waves that the mesh misses, so their shares, and those of the lowest frequencies, depend on the mesh.", "Tunnelling between branches is in the conductivity, and is left out of the shares of the heat and of the medians.", "An element's sites are numbered in the order in which the structure lists them.", "The heat capacity and the diffusivity too are the vibrations' alone.", "Wavevectors q are in the reciprocal axes of the conventional cell.", "The values leave out spin–orbit coupling.", "The remaining notes are on the crystal's structure and ground state.", "In our tests on oxides, the gap in r²SCAN with a U missed measured ones by 0.5 eV on average, and was about as often too wide as too narrow.", "r²SCAN+U can choose the wrong magnetic order, or give one to a crystal that really has none."], "structure": {"cell": {"a": 5.167, "c": 14.057}, "sites": [["Mg", "3a", 0, 0, 0], ["Mn", "3a", 0, 0, 0.2036], ["Mn", "3a", 0, 0, 0.7166], ["Sn", "3a", 0, 0, 0.5102], ["O", "9b", 0.0053, 0.2922, 0.1134], ["O", "9b", 0.0338, 0.6954, 0.2724]], "relaxed_in": "r²SCAN+U (U = 1.7 eV on Mn)", "starting_structure": "a calculated one from the Alexandria database"}, "values": {"conductivity_W_per_m_K": 8.0, "conductivity_by_axis_W_per_m_K": {"a": 8.7, "b": 8.7, "c": 6.5}, "isotopically_pure_conductivity_W_per_m_K": 8.0, "conductivity_in_100_nm_grains_W_per_m_K": 4.6, "conductivity_by_axis_within_one_100_nm_grain_W_per_m_K": {"a": 5.1, "b": 5.1, "c": 3.7}, "frequency_below_which_heat_is_carried_in_100_nm_grains_cm-1": {"50%": 93, "90%": 229}, "percent_of_heat_by_the_lowest_three_branches_in_100_nm_grains": 82, "lattice_thermal_diffusivity_mm2_per_s": 2.7, "isochoric_heat_capacity_MJ_per_m3_K": 2.92, "heat_carriers": {"median_free_path_nm": 60, "median_speed_km_per_s": 3.7, "median_lifetime_ps": 12, "percent_of_heat_capacity_that_carries_half_the_heat": 0.46}, "frequency_below_which_heat_is_carried_cm-1": {"50%": 70, "90%": 159}, "percent_of_heat_by_frequency_cm-1": {"0 to 50": 23, "50 to 75": 32, "75 to 100": 20, "100 to 125": 10, "125 to 150": 5, "150 to 175": 2, "175 to 200": 2, "200 to 225": 1, "225 to 250": 1, "over 250": 5}, "percent_of_heat_by_branch": {"1": 19, "2": 38, "3": 33, "4": 1, "5": 1, "6": 2, "7 to 30": 6}, "modes_that_carry_the_most_heat": [{"branch": 3, "at": "q = (1/11, 0, 0)", "equivalent_wavevectors": 6, "frequency_cm-1": 51, "speed_km_per_s": 7.4, "lifetime_ps": 43, "percent_of_heat": 10.5}, {"branch": 2, "at": "q = (1/11, 0, 0)", "equivalent_wavevectors": 6, "frequency_cm-1": 27, "speed_km_per_s": 4.0, "lifetime_ps": 85, "percent_of_heat": 6.0}, {"branch": 2, "at": "q = (1/11, 0, 1/3)", "equivalent_wavevectors": 6, "frequency_cm-1": 42, "speed_km_per_s": 3.9, "lifetime_ps": 70, "percent_of_heat": 4.7}, {"branch": 3, "at": "q = (0, 0, 1/3)", "equivalent_wavevectors": 2, "frequency_cm-1": 52, "speed_km_per_s": 6.4, "lifetime_ps": 48, "percent_of_heat": 4.0}, {"branch": 1, "at": "q = (0, 1/11, 1/3)", "equivalent_wavevectors": 6, "frequency_cm-1": 40, "speed_km_per_s": 3.9, "lifetime_ps": 41, "percent_of_heat": 2.7}, {"branch": 2, "at": "q = (0, 1/11, 1/3)", "equivalent_wavevectors": 6, "frequency_cm-1": 42, "speed_km_per_s": 3.9, "lifetime_ps": 38, "percent_of_heat": 2.5}, {"branch": 3, "at": "q = (1/11, 1/11, 0)", "equivalent_wavevectors": 6, "frequency_cm-1": 87, "speed_km_per_s": 7.0, "lifetime_ps": 14, "percent_of_heat": 2.4}, {"branch": 3, "at": "q = (1/11, 0, 1/3)", "equivalent_wavevectors": 6, "frequency_cm-1": 71, "speed_km_per_s": 6.5, "lifetime_ps": 12, "percent_of_heat": 2.4}], "heat_capacity_weighted_anharmonic_linewidth_percent_of_frequency": 1.5, "cubic_forces_at_classical_thermal_displacements_percent_of_harmonic": 15, "four_phonon_percent_of_heat_carrying_phonons_scattering": 4, "tunnelling_percent_of_conductivity": 3}, "ground_state": {"method": "r²SCAN+U", "program": "dft", "energy_above_hull_meV_per_atom": 53, "magnetic_order": "ferromagnetic"}, "notes_on_the_results": {"notes": ["The conductivity would be 4% higher without four-phonon scattering, and unchanged in the relaxation-time approximation.", "Our own correction for the longest sound waves, which phono3py's mesh samples poorly, gives 16% of the conductivity.", "The grains' walls are taken to scatter every phonon. The conductivity in grains includes 0.26 W/(m K) of tunnelling, which was calculated again with the walls' scattering added to the modes' widths. The values by axis within one grain include tunnelling.", "Tunnelling isn't calculated again for the mean values without four-phonon scattering and with one isotope of each element, but is held at 0.26 W/(m K).", "By the fitted force constants, the lowest optical mode at Γ is 157 cm⁻¹, moving the atoms mostly along c, with 50% of its kinetic energy on Mn (29% on Mn2 and 21% on Mn1), 26% on O (14% on O1 and 12% on O2) and 17% on Sn; and the lowest mode of the waves that double the cell, at q = (0, 0, 3/2), is 97 cm⁻¹, moving the atoms mostly perpendicular to c, with 51% of its kinetic energy on Sn, 27% on Mn (16% on Mn1 and 10% on Mn2) and 23% on O (13% on O1). A mode can be low because its atoms are heavy, so these shares needn't show which atom is held most loosely.", "A separate calculation of its harmonic spectrum, by frozen waves, found no imaginary mode at its own wavevectors."]}, "run_times": {"this_property": ["Drawing of randomly displaced supercells: 2 s on 4 vCPUs (AMD EPYC).", "r²SCAN+U single point, 146 runs (spin-polarised): from 10 s (30 atoms, 18 k-points) to 59 s (50 atoms, 50 k-points) on 16 vCPUs (AMD EPYC), summing to 41 min.", "PBEsol+U single point, 3 runs (10 atoms, spin-polarised): from 8 s (98 k-points) to 28 s (8×8×8 k-mesh) on 4 vCPUs (AMD EPYC), summing to 58 s.", "PBEsol+U relaxation (10 atoms, 196 k-points, spin-polarised, 6 steps): 14 s on 16 vCPUs (AMD EPYC).", "PBEsol+U single point with band energies (10 atoms, 7×7×7 k-mesh, bands at 249 k-points, spin-polarised): 18 s on 16 vCPUs (AMD EPYC).", "PBEsol+U single point with band energies, 2 runs (10 atoms, 7×7×7 k-mesh, spin-polarised): 19 s (bands at 15 k-points) and 24 s (bands at 38 k-points) on 4 vCPUs (AMD EPYC).", "PBEsol+U DFPT permittivity and Born charges with their ground state (10 atoms, 7×7×7 k-mesh, further k-points of its own for the field's response, spin-polarised): 60 s on 16 vCPUs (AMD EPYC).", "phono3py and FourPhonon, phonon Boltzmann transport with three-phonon scattering and randomly sampled four-phonon processes, after a fit of force constants to given forces (10 atoms, 1,089 three-phonon q-points): 4.2 min on 16 vCPUs (AMD EPYC).", "Together these used 13 vCPU-hours."]}}